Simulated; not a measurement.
{"material": "Fm-3m Cu(111) on Fm-3m Ni(111)", "family": "joints between two conductors", "design": {"substrate": "Ni", "film": "Cu", "fit": 1}, "method": "One abrupt interface between two stoichiometric slabs in vacuum, at 0 K, with the film strained to the substrate. Indices are on the axes of each space group's standard setting. Each crystal was relaxed beforehand in r²SCAN+rVV10 in VASP. The learned potential PET-MAD ranked its faces and endings, and with D3 chose the arrangement, and but for magnetic metals and some other magnets set the film's thinning and inner displacements and each slab's far face, which DFT holds as they are. r²SCAN+rVV10 in our DFT code (PAW, 480 eV, dipole correction) relaxed up to 6 Å on each side of the interface, and the same atoms of each slab alone, for up to three pairs of endings. The values are those of the pair with the highest work of separation less the cost of its two cuts, which is the potential's less what the bare slabs gain in DFT.", "check_against_measurements": {"summary": "The works were compared with published values for 30 pairs. The 6 pairs of solid elements, whose values rest on estimated surface energies, were 0.27 J/m² off (root mean square), but the 24 of a metal on a carbide, nitride or boride, mostly measured as liquid drops and then raised by 28% (the median by which the solid metals' calculated surface energies exceed their liquids' measured surface tensions), were 1.3 J/m² too high on average, and their differences hardly beat predicting none (1.15 against 1.26 J/m²). The work functions of 41 faces, nearly all of elements, were 0.31 eV off, and 0.11 eV too low on average. Works between other compounds, and the distance, are unchecked. About a fifth of the library was added after this comparison: most of its magnets, ordered alloys and semimetals, every crystal of over 24 atoms, and those with Pr, Nd or a noble gas.", "properties": {"work of separation": {"bar": "missed, with an error in a change of 1.18 J/m², against a bar of 0.45 and 1.44 for predicting no change", "least_change_taken_as_resolved": "1.45 J/m²"}, "contact potential": {"bar": "missed, with an error in a change of 0.41 eV, against a bar of 0.30 and 0.82 for predicting no change", "least_change_taken_as_resolved": "0.45 eV"}}}, "warnings": ["Nothing tests how far the two crystals would react in time, or whether this interface could be grown. Other faces, endings or oxygen contents can give very different values."], "substrate": {"formula": "Ni", "space_group": "Fm-3m", "lattice_lengths_A": [3.469, 3.469, 3.469], "face": "(111)", "cells_in_the_ending": 1, "outer_planes_before_relaxing": "Ni, Ni at 2.0 Å", "bare_work_function_eV": 4.98}, "film": {"formula": "Cu", "space_group": "Fm-3m", "lattice_lengths_A": [3.569, 3.569, 3.569], "face": "(111)", "cells_in_the_ending": 1, "outer_planes_before_relaxing": "Cu, Cu at 2.1 Å", "note": "The lattice lengths are the unstrained crystal's, and the bare levels the strained film's.", "bare_work_function_eV": 5.06}, "fit": "1 cell of Cu(111) on 1 of Ni(111), with [01-1] along [10-1], in 5.2 Å² and 12 atoms; the film is strained by −2.8% and −2.8% in the plane and +1.8% along its normal", "values": {"work_of_separation_J_per_m2": 4.25, "shortest_distance_across_A": 2.49, "contact_potential_eV": 0.08}, "standard_errors": {}, "definitions": {"work_of_separation_J_per_m2": "The energy to part the interface into two relaxed slabs, with the film still strained.", "shortest_distance_across_A": "The shortest distance between an atom of the substrate and one of the film.", "contact_potential_eV": "The film's work function less the substrate's, on the bare faces that join."}, "search": ["the learned potential PET-MAD, with D3's dispersion, relaxed 32 placings, and has a work of separation of 4.94 J/m² for this one", "in the search, ferromagnetic Ni kept its bulk's structure throughout"], "other_endings": [], "bonding": "shortest distance across 2.49 Å (Cu–Ni, the film's atom first); contacts within 1.17 times their covalent radii and 0.7 Å of both atoms' shortest: Cu–Ni 57.6 per nm² at 2.49 Å", "structure": {"cell_A": [[2.453, 0.0, 0.0], [-1.226, 2.124, 0.0], [0.0, 0.0, 35.84]], "symbols": "Ni Ni Ni Ni Ni Ni Cu Cu Cu Cu Cu Cu", "substrate_atoms": 6, "positions_from_the_learned_potential_A": [[1.23, 0.71, 6.73], [0.0, 1.42, 8.73], [0.0, 0.0, 10.73], [1.23, 0.71, 12.74], [-0.0, 1.42, 14.74], [0.0, 0.0, 16.74], [0.01, 0.01, 29.11], [0.01, 1.43, 27.04], [1.23, 0.73, 24.98], [-0.0, 0.01, 22.92], [-0.0, 1.43, 20.84], [1.23, 0.72, 18.77]], "relaxed_positions_A": [[1.23, 0.71, 6.73], [0.0, 1.42, 8.73], [0.0, 0.0, 10.73], [1.22, 0.71, 12.74], [-0.0, 1.42, 14.73], [-0.0, 0.0, 16.72], [0.01, 0.01, 29.14], [0.01, 1.42, 27.07], [1.24, 0.72, 25.01], [0.0, 0.01, 22.93], [-0.0, 1.43, 20.84], [1.22, 0.72, 18.77]], "largest_force_eV_per_A": 0.034}, "run_times": ["structure search with the learned potential PET-MAD and D3 (12 atoms): 49 s on 16 vCPUs (AMD EPYC).", "r²SCAN+rVV10 relaxation of a slab in our DFT code, 3 runs (6 to 12 atoms): 22 to 44 s each on 16 vCPUs (AMD EPYC).", "r²SCAN+rVV10 single point of a slab in our DFT code, 3 runs (6 to 12 atoms): 8 to 53 s each on 16 vCPUs (AMD EPYC)."]}